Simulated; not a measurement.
{"formula": "Li2PbHgF8", "space_group": "C2/m", "property": "Bader charges", "method": {"name": "r²SCAN, with Bader's analysis of the density", "program": "our DFT code", "known_error": "In our tests on over 100 crystals, our DFT code's and VASP's mean charges of an element differed by 0.01 e in the median, and by about 0.3 e at most, in perchlorates, where our DFT code's match a calculation with all the electrons."}, "notes": ["Sites are numbered by element in the order of the structure's list, and are given only where an element's atoms differ by 0.05 e or more.", "A Bader charge is not an oxidation state: in a salt it's usually smaller, and in an alloy it also counts how the atoms share the space.", "Our own script averages the atoms' charges, and gives any maximum of the density on a bond between two like atoms of a non-metal or metalloid to those atoms.", "The values leave out spin–orbit coupling.", "The remaining notes are on the crystal's structure and ground state.", "The gap of a halide in r²SCAN is typically 25 to 35% too narrow, by our tests."], "structure": {"cell": {"a": 6.743, "b": 6.526, "c": 7.213, "beta": 93}, "sites": [["Li", "4i", 0.4834, 0, 0.2803], ["Pb", "2a", 0, 0, 0], ["Hg", "2c", 0, 0, 0.5], ["F", "4i", 0.3012, 0, 0.0147], ["F", "4i", 0.3105, 0, 0.4979], ["F", "8j", 0.0059, 0.2137, 0.2192]], "relaxed_in": "r²SCAN", "starting_structure": "a calculated one from the Alexandria database"}, "values": {"mean_charges_e": {"Li": 0.93, "Pb": 2.51, "Hg": 1.33, "F": -0.71}, "charges_of_unlike_sites_e": {"F1": -0.68, "F2": -0.73, "F3": -0.72}, "mean_basin_volumes_Å3": {"Li": 3.3, "Pb": 12.9, "Hg": 18.8, "F": 15.0}}, "ground_state": {"method": "r²SCAN", "program": "our DFT code", "energy_above_hull_meV_per_atom": 58, "magnetic_order": "none"}, "run_times": {"this_property": ["Our DFT code, r²SCAN single point with Bader charges (12 atoms, 256 k-points): 22 s on 4 vCPUs (Intel Xeon)."]}}